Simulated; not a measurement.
{"formula": "Al17O21N3", "space_group": "P1", "property": "surface energy and band edges", "of": {"face": "(1 0 1)", "terminations": ["Al, with AlO4 at 0.38 Å, Al at 0.80 Å, Al2O3 at 1.25 Å and N at 1.40 Å beneath it as cut", "Al2O3, with O at 0.15 Å beneath it as cut"]}, "method": {"name": "r²SCAN on a slab, with HSE06 for the band edges that are marked so", "program": "dft", "known_error": "We haven't tested such a face's values against measurement."}, "notes": ["The cut breaks 20.0 Al–O (1.83 to 2.11 Å) bonds per nm², for the two new faces together.", "The slab's two sides differ, so its energy and stress are their means, and any pair of numbers is in the order of the terminations.", "The slab is bare and stoichiometric. A learned potential (PET-OMat) chose its cut and starting positions, from which r²SCAN relaxed it, with its middle held. A reconstruction may have been missed.", "The remaining notes are on the crystal's structure and ground state.", "The gap in r²SCAN is typically 20 to 30% too narrow, by our tests."], "caution": "Some of these results are doubtful; see the notes after them.", "structure": {"cell": {"a": 5.656, "b": 7.923, "c": 9.643, "alpha": 66.24, "beta": 73, "gamma": 89.6}, "sites": [["Al", "1a", 0, 0, 0], ["Al", "1a", 0.0035, 0.9971, 0.5058], ["Al", "1a", 0.0824, 0.7012, 0.8335], ["Al", "1a", 0.1705, 0.1707, 0.6706], ["Al", "1a", 0.1809, 0.6571, 0.1637], ["Al", "1a", 0.2632, 0.6252, 0.5082], ["Al", "1a", 0.3358, 0.3366, 0.8489], ["Al", "1a", 0.3517, 0.3309, 0.3306], ["Al", "1a", 0.419, 0.0327, 0.1677], ["Al", "1a", 0.5026, 0.9963, 0.5072], ["Al", "1a", 0.5951, 0.9652, 0.8413], ["Al", "1a", 0.6521, 0.6619, 0.6833], ["Al", "1a", 0.6692, 0.6589, 0.1627], ["Al", "1a", 0.744, 0.3687, 0.505], ["Al", "1a", 0.8243, 0.3295, 0.8465], ["Al", "1a", 0.8287, 0.8228, 0.3447], ["Al", "1a", 0.9233, 0.294, 0.1779], ["O", "1a", 0.0096, 0.2475, 0.0021], ["O", "1a", 0.0145, 0.2391, 0.5029], ["O", "1a", 0.1456, 0.904, 0.1723], ["O", "1a", 0.1682, 0.4164, 0.1891], ["O", "1a", 0.1678, 0.4046, 0.6833], ["O", "1a", 0.1694, 0.9242, 0.6612], ["O", "1a", 0.3206, 0.089, 0.843], ["O", "1a", 0.3272, 0.0814, 0.3427], ["O", "1a", 0.338, 0.5754, 0.8327], ["O", "1a", 0.3429, 0.5828, 0.3256], ["O", "1a", 0.4944, 0.7577, 0.0202], ["O", "1a", 0.504, 0.2407, 0.9958], ["O", "1a", 0.6619, 0.4175, 0.6837], ["O", "1a", 0.6679, 0.4205, 0.1813], ["O", "1a", 0.6804, 0.9111, 0.6662], ["O", "1a", 0.6897, 0.9046, 0.1726], ["O", "1a", 0.8415, 0.0676, 0.3468], ["O", "1a", 0.8399, 0.5764, 0.8219], ["O", "1a", 0.8477, 0.5951, 0.326], ["O", "1a", 0.9982, 0.7589, 0.5003], ["O", "1a", 1.0001, 0.7455, 0.0138], ["N", "1a", 0.4823, 0.2355, 0.5063], ["N", "1a", 0.5239, 0.7585, 0.506], ["N", "1a", 0.8615, 0.0944, 0.8359]], "relaxed_in": "r²SCAN", "starting_structure": "a calculated one from the Materials Project", "slab": {"atoms": 123, "thickness_A": 16.1, "surface_cell": {"a": 7.92, "b": 9.65, "gamma": 66.5}}}, "values": {"mean_surface_energy_J_per_m2": 2.03, "ionisation_energy_eV": null, "electron_affinity_eV": null, "mean_tensile_surface_stress_averaged_over_directions_N_per_m": -0.3, "outer_atoms_move_out_from_slab_middle_A": [{"Al": -0.13}, {"Al": -0.2, "O": {"least": 0.08, "greatest": 0.26}}]}, "ground_state": {"method": "r²SCAN", "program": "dft", "energy_above_hull_meV_per_atom": 52, "magnetic_order": "none"}, "notes_on_the_results": {"notes": ["Once relaxed, the slab seems to have an electric field inside, which tilts its levels from one face to the other. So its levels are unreliable, and aren't given as values.", "Relaxing forms new Al–O bonds of 1.71 Å in place of severed ones.", "It moves O atoms by up to 1.6 Å, so the values are of a face that has rearranged, and may no longer end as it was cut."]}, "run_times": {"this_property": ["The learned potential PET-OMat, first guess at the structure, which DFT may not use (41 atoms): 11 s on 4 vCPUs (Intel Xeon).", "The learned potential PET-OMat, screening and relaxations of candidate slabs, 7 runs: from 1.8 min (at most 128 atoms, 1 face) to 11 min (at most 128 atoms, 12 faces) on 16 vCPUs, summing to 32 min.", "r²SCAN single point, 23 runs: from 13 s (41 atoms, 36 k-points) to 4.5 min (123 atoms, 42 k-points, cell with vacuum) on 16 vCPUs (AMD EPYC), summing to 36 min.", "r²SCAN relaxation in a fixed cell, 2 runs (6 k-points, cell with vacuum, 6 steps): 35 s (82 atoms) and 49 s (123 atoms) on 16 vCPUs (AMD EPYC).", "r²SCAN single point with band energies, 2 runs: 8 s (41 atoms, 36 k-points, bands at 1 k-point) and 91 s (123 atoms, 9 k-points, bands at 17 k-points, cell with vacuum) on 16 vCPUs (AMD EPYC).", "r²SCAN single point with band energies (41 atoms, 16 k-points, bands at 1 k-point): 17 s on 4 vCPUs (AMD EPYC).", "HSE06 single point with band energies (41 atoms, 16 k-points, bands at 2 k-points): 29 s on 16 vCPUs (AMD EPYC).", "HSE06 single point (82 atoms, 4 k-points, cell with vacuum): 70 s on 16 vCPUs (AMD EPYC).", "Together these used 19 vCPU-hours.", "These runs were for 6 cuts of its faces together."]}}